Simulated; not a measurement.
{"formula": "(ClO2)BF4", "space_group": "Cc", "property": "effective masses", "method": {"name": "r²SCAN+rVV10 without spin–orbit coupling or phonons, as the bare bands' conductivity masses, averaged over each edge's carriers at 300 K", "program": "The DFT code and BoltzTraP2 26.3.1"}, "notes": ["A carrier's mass is the harmonic mean over directions.", "The distance to the next band is the least at one k-point, among the states within 0.1 eV of the edge.", "A density-of-states mass gives the effective density of states at 300 K, and can lie under the conductivity mass where a band isn't parabolic.", "Values are capped at 50 mₑ. A heavier mass is only rough, and the interpolation's noise can make it far too light.", "Coordinates of k are in the reciprocal axes of the conventional cell.", "The remaining notes are on the crystal's structure and ground state.", "In a crystal of molecules, the gap in r²SCAN+rVV10 was typically 35 to 45% narrower than by G₀W₀ in our tests."], "structure": {"cell": {"a": 5.226, "b": 8.246, "c": 9.389, "beta": 100}, "sites": [["B", "4a", 0, 0.0743, 0], ["Cl", "4a", 0.0024, 0.429, 0.2367], ["O", "4a", 0.4286, 0.2135, 0.8029], ["O", "4a", 0.4496, 0.0798, 0.2972], ["F", "4a", 0.1454, 0.2093, 0.048], ["F", "4a", 0.1423, 0.0684, 0.5482], ["F", "4a", 0.2632, 0.4264, 0.5471], ["F", "4a", 0.4526, 0.4299, 0.3457]], "relaxed_in": "r²SCAN+rVV10", "starting_structure": "a measured one from the Crystallography Open Database"}, "values": {"electron_mass_mₑ": 7.5, "electron_masses_by_direction_mₑ": {"at 4° from the normal to the bc plane": 4.9, "along b": 6.8, "at 4° from c": 20}, "electron_density_of_states_mass_mₑ": 7.1, "effective_density_of_conduction_states_at_300_K_per_cm3": 4.8e+20, "conduction_bottom_at": "zone-boundary point k = (0, 1, 0)", "distance_to_the_next_conduction_band_eV": 0.0, "hole_mass_mₑ": 32, "hole_masses_by_direction_mₑ": {"at 12° from a": 23, "along b": 32, "at 12° from the normal to the ab plane": "over 50"}, "hole_density_of_states_mass_mₑ": 21, "effective_density_of_valence_states_at_300_K_per_cm3": 2.4e+21, "valence_top_at": "zone-boundary point k = (0, 1, 0)", "distance_to_the_next_valence_band_eV": 0.0}, "ground_state": {"method": "r²SCAN+rVV10", "program": "dft", "energy_above_hull_meV_per_atom": 0, "magnetic_order": "none"}, "notes_on_the_results": {"notes": ["Holes, whose edge lies at the zone-boundary point k = (0, 1, 0): 22.8 mₑ at 12° from a, 32.0 along b and 53 at 12° from the normal to the ab plane, with a harmonic mean of 31.9. Their density-of-states mass, with all bands and valleys, is 21.0 mₑ. At the edge's own wavevector, the next band lies 0.02 eV lower. Among the states within 0.1 eV of the edge, that vertical distance falls to zero.", "The remaining notes are on the crystal's structure and ground state.", "Its volume ends 12% smaller than in the measured structure from which it began. The calculation leaves out thermal and zero-point expansion."], "on_the_method": {"known_error": "We have no test on crystals of molecules or on bands as narrow as its electrons' and holes', whose masses depend strongly on the functional, and whose real carriers often hop as small polarons."}}, "run_times": {"this_property": ["r²SCAN+rVV10 single point with band energies, 4 runs (16 atoms, 42 k-points): from 9 s (bands at 88 k-points) to 25 s (bands at 320 k-points) on 16 vCPUs (AMD EPYC), summing to 68 s.", "BoltzTraP2, band interpolation and Boltzmann transport (16 atoms, 8 bands, 197 irreducible k-points): 6 s on 4 vCPUs (AMD EPYC).", "Together these used 19 vCPU-minutes."]}}